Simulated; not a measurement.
{"formula": "Ba3Si2B6O16", "space_group": "P-1", "property": "point defect", "of": {"defect": "Ge on B's site", "site": ["B", "2i", 0.3167, 0.7597, 0.296]}, "method": {"name": "r²SCAN supercell at one k-point, searched from several starting structures in PBEsol, corrected for its size, and set against HSE06's band edges", "program": "VASP 6.6.1, with our DFT code for the band edges and the permittivity, and pydefect 0.10.1 for the correction"}, "notes": ["Only the nearest neighbours are listed, so longer bonds may be left out.", "The remaining notes are on the crystal's structure and ground state.", "The gap in r²SCAN is typically 20 to 30% too narrow, by our tests."], "caution": "Some of these results are doubtful; see the notes after them.", "values": {"stable_charges": null, "transition_levels": null, "formation_energy_with_fermi_level_at_valence_band_top_eV": null, "formation_energy_with_fermi_level_in_mid_gap_eV": null}, "structure": {"cell": {"a": 5.032, "b": 7.572, "c": 8.547, "alpha": 77.17, "beta": 77.73, "gamma": 87.36}, "sites": [["Ba", "1a", 0, 0, 0], ["Ba", "2i", 0.1211, 0.5798, 0.7341], ["Si", "2i", 0.2589, 0.1738, 0.5595], ["B", "2i", 0.3167, 0.7597, 0.296], ["B", "2i", 0.469, 0.3047, 0.9755], ["B", "2i", 0.4787, 0.0916, 0.253], ["O", "2i", 0.0287, 0.7267, 0.3888], ["O", "2i", 0.2003, 0.3242, 0.9943], ["O", "2i", 0.2786, 0.972, 0.6724], ["O", "2i", 0.2847, 0.1783, 0.3665], ["O", "2i", 0.3551, 0.6391, 0.1784], ["O", "2i", 0.3655, 0.9451, 0.2048], ["O", "2i", 0.4041, 0.7715, 0.8954], ["O", "2i", 0.4987, 0.7057, 0.4147]], "relaxed_in": "r²SCAN", "starting_structure": "a measured one from the Crystallography Open Database"}, "ground_state": {"method": "r²SCAN", "program": "our DFT code", "energy_above_hull_meV_per_atom": 0, "magnetic_order": "none"}, "notes_on_the_results": {"notes": ["Charges from +1 to −3 were calculated, in a supercell of 108 atoms whose images lie 10.6 Å apart. There, at one mean-value k-point, away from Γ, VASP relaxed 23 defect structures with PBEsol, and then, with r²SCAN, the best at each charge that the defect held. A relaxation stops, often at its first step in the second functional, once it is predicted to gain under 4 meV more in the first or 8 meV in the second, and that gain is counted. One that runs out of steps may have up to 50 meV left. The size correction (after Kumagai and Oba) uses a static permittivity of 7.6 to 8.7 by axis. Of three sites it is on the one that is lowest at a charge of +1, by 0.27 and 0.62 eV in PBEsol. Its other charges were started only there, and on another site its levels may differ.", "The band edges are HSE06's, by our DFT code, 7.4 eV apart. Aligned by the mean electrostatic potential, HSE06's valence-band top lies 0.88 eV below r²SCAN's, and its conduction-band bottom 0.29 eV above r²SCAN's, whose gap is 6.21 eV with the supercell's settings. Unless it is said below, a deep level stays put while those edges move, so its depth changes by that edge's shift.", "The defect's levels aren't settled, since at a charge of −2 a run didn't finish or didn't settle.", "The study goes on without counting those runs of the defect, so none of the numbers below is settled. As the Fermi level rises through the gap, the defect's charge goes from +1 to −1, then −2, then −3. (+1/−1) lies 4.22 eV above the valence-band top and 3.15 eV below the conduction-band bottom. It takes more than one electron at once (negative U), and there the charge 0 lies 0.13 eV higher. (−1/−2) lies 5.63 eV above the valence-band top and 1.74 eV below the conduction-band bottom. (−2/−3) lies 6.28 eV above the valence-band top and 1.09 eV below the conduction-band bottom. A missing state could only deepen the donor level.", "At a charge of +1, it has 4 O at 1.75 Å, where B had 4 O at 1.45 to 1.50 Å. At a charge of −1, it has 4 O at 1.91 to 2.30 Å, where B had 4 O at 1.45 to 1.50 Å, and lies 0.6 Å off the site, and 2 O atoms have moved 0.9 to 1.0 Å away from the defect's site. At a charge of −2, with one unpaired electron and 45% of the atoms' spin on one Ge, it has 3 O at 1.88 to 2.22 Å, where B had 4 O at 1.45 to 1.50 Å (of which 1 O is now 2.93 Å away), and lies 0.6 Å off the site, and one O atom has moved 1.8 Å away from the defect's site. At a charge of −3, it has 3 O at 1.96 to 2.18 Å, where B had 4 O at 1.45 to 1.50 Å (of which 1 O is now 3.08 Å away), and lies 0.4 Å off the site, and one O atom has moved 1.7 Å away from the defect's site.", "Formation energy, not settled: 1.77 eV with the Fermi level in mid-gap (−1.92 eV at the valence-band top and −3.68 eV at the conduction-band bottom), under the conditions of growth that favour the defect most, with chemical potentials, counted from the elements at 0 K, of 0.00 eV for Ge and −2.59 eV for B, in equilibrium with elemental Ge, solid BaSiO₃ from the Materials Project, solid BaGe₄O₉ from the Materials Project and solid BaGeSi₃O₉ (structure by analogy). Where the energy is below zero, the defect would form until it had moved the Fermi level.", "At a charge of −1 the defect can capture a hole from the valence-band top, which frees 4.09 eV. Its luminescence isn't settled, since its levels aren't, so these numbers are only for information. The atoms then move, by 4.1 amu^½ Å in mass-weighted distance, and give 1.81 eV to phonons, so the emission peaks at 2.28 eV. Of that relaxation, 0.39 eV is the correction for the cell's size, mostly for the ions' polarisation beyond it. The motion and its forces are only those within the cell. By the forces that set off that motion, the phonons' mean energy is 64 meV, and so the Huang–Rhys factor is 28. That makes the band 0.80 eV wide at half its height in the cold, and 0.87 eV at 300 K. The two states' parabolas cross 0.72 eV up, which is the classical barrier to capture without light. Any error in HSE06's gap passes into these energies. This capture is at the level (0/−1), 4.09 eV above the valence-band top and 3.28 eV below the conduction-band bottom. That isn't among the levels above, since the state at a charge of 0 misses being stable by 0.13 eV where it comes nearest. In that state, with one unpaired electron and 85% of the atoms' spin on one Ge and two O, it has 4 O at 1.82 to 1.89 Å, where B had 4 O at 1.45 to 1.50 Å, and lies 0.4 Å off the site.", "At a charge of −2 at least one starting structure didn't settle, or rearranged the whole cell, and is left out."], "on_the_method": {"known_error": "Twenty donors' levels were 0.15 eV from measured ones on average, but the seven deeper than 0.1 eV were 0.4 off and the worst 1.4; formation energies were 0.5 eV off for Schottky and Frenkel pairs, nearly all in halides, and a like calculation of neutral oxygen vacancies was 0.8 eV off."}}, "run_times": {"this_property": ["Our DFT code, r²SCAN single point (27 atoms, 36 k-points): 5 s on 16 vCPUs (AMD EPYC).", "Our DFT code, HSE06 single point with band energies (27 atoms, 24 k-points, bands at 3 k-points): 3.8 min on 16 vCPUs (Intel Xeon).", "Our DFT code, r²SCAN single point with band energies (27 atoms, 72 k-points, bands at 4 k-points): 12 s on 16 vCPUs (Intel Xeon).", "Our DFT code, r²SCAN DFPT Γ-point phonons, permittivity and Born charges with their ground state (27 atoms, 36 k-points, further k-points of its own for the field's response): 5 s on one H100 GPU.", "pydefect, finite-size charge corrections, 26 runs: 2 to 3 s each on 4 vCPUs, summing to 59 s.", "Its runs, timed or not, include those on the perfect crystal, and any on an element, but not those behind its hull of competing phases."]}}